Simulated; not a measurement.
{"material": "amorphous SiO₂/largely crystalline HfO₂ with an oxide layer of 75% Pm and 25% Mg", "family": "dipole layers between amorphous silica and largely crystalline hafnia", "design": {"dopant": "Pm", "codopant": "Mg", "share": 25}, "added_cations_1e14_per_cm2": {"Mg": 1.81, "Pm": 5.44}, "method": "Learned potentials made this structure. NEP89 quenched the two films, and PET-MAD relaxed them, and then, with every mass set to 25 u, melted the middle of the stack at 5000 K, held it at 3200 K for 4.5 ps, cooled it to 1400 K in 9 ps and then to 100 K, and relaxed it. r²SCAN in our DFT code at 500 eV (PAW, Γ point, dipole correction) then relaxed it for up to 12 steps, towards 0.12 eV/Å. Atoms tagged 0 stayed where the potentials put them, and those tagged 2 moved as one body. The undoped stacks' and crystalline oxides' values were calculated beforehand in our DFT code, with the same PAW files. A threshold shift is the vacuum step of a blank, which is the same stack with a layer of HfO₂, less this stack's. The learned potential is poor for open 4f shells, so it melted La in place of Pm, and only the DFT relaxation tells the two apart. There Pm is trivalent, with its 4f electrons held in the core, so their levels are left out of the gap.", "check_against_measurements": "This method missed its check: for six elements, differences between mean shifts were 0.32 V off, where 0.25 was allowed and predicting no change gives 0.44. That supports a large change's direction, and not its size. The other quantities are unchecked. No measured shift was compared for Pm.", "limits": "There is no silicon channel, gate metal or fixed charge, and the layer was put at the interface by hand. The potentials have no explicit long-range electrostatics. PET-MAD's energies favour large dipoles more than r²SCAN's do, so it probably exaggerates differences between layers. The slab's free faces can set its gap. The melt's height is fixed by an assumed volume for each oxide, which the added thickness mostly repeats.", "note": "This is one small glass. Its step scatters from glass to glass by 0.6 to 1.2 V, depending on the layer, so only the mean of many is a prediction. A state's shares are as our DFT code divides it among the atoms, and another division would give other shares.", "caution": "Some of these results are doubtful; see the notes after them.", "zero_of_the_shifts": "The blank only adds HfO₂ to HfO₂, which should shift nothing, yet its vacuum step lies 0.26 ± 0.05 V from that of the stack with no layer, for an unknown cause. So the zero of these shifts is unsure by about that much, and those from the blank were mostly more negative than the measured ones.", "threshold_shift_of_all_cells_V": {"mean": -0.619, "standard_error": 0.078, "cells": 128, "mean_from_the_stack_with_no_layer": -0.355}, "r2SCAN": {"vacuum_step_hafnia_less_silica_eV": -0.101, "slab_gap_eV": 4.033, "highest_filled_state_shares": {"O": 0.94, "Si": 0.0, "Hf": 0.04, "Pm": 0.02, "Mg": 0.0}, "lowest_empty_state_shares": {"O": 0.68, "Si": 0.21, "Hf": 0.01, "Pm": 0.06, "Mg": 0.04}, "threshold_shift_V": -0.695, "largest_force_left_eV_per_angstrom": 0.08, "dopants": {"Mg": {"effective_coordination_number": 3.44, "oxygen_bond_angstrom": 1.981, "share_of_its_oxygens_on_Si": 0.33, "share_of_its_oxygens_on_Hf": 0.67}, "Pm": {"effective_coordination_number": 4.92, "oxygen_bond_angstrom": 2.322, "share_of_its_oxygens_on_Si": 0.2, "share_of_its_oxygens_on_Hf": 0.76}}, "Si_O_Si_bridges": 45, "oxygens_on_one_Si": 6, "O_O_bonds": 0}, "structure_from_the_learned_potentials": {"cell_angstrom": [10.5, 10.5, 29.0], "elements": "O Si O O Si O O O Si O O O Si Si O O Si O O Si Si Si O O O O O O O Si Si O O Si O Si Si O Si O O O O O O O Si O O Si O Si O Si O Si O O O Si O O O Si O O Si Si O O O O O O Hf O O Hf O Hf O Hf O O Hf O O O O O O Hf O O Hf Hf O O Hf O Hf O O O O O O Hf Hf Hf O Hf O Hf Hf O Hf O O O O Hf O O O Hf Hf O O Hf O O O Hf O O Hf O O O Hf O O O O Pm Pm O Pm O Mg O Mg O O O O O Pm Pm O Pm O", "tags": "1110100111100111100000000110110111001101000010001111101001101001000010112221222212112121221121211111221121111122211211221122122112221211122212211111111111111111111", "positions_angstrom": [[9.125, 6.961, 14.842], [8.509, 8.515, 14.663], [5.978, 6.184, 9.099], [5.727, 4.44, 7.32], [2.994, 7.924, 11.124], [9.86, 3.636, 5.921], [4.069, 10.345, 7.659], [7.581, 7.797, 10.502], [0.743, 2.031, 11.891], [6.902, 3.938, 9.742], [3.198, 9.458, 14.763], [3.89, 1.062, 5.317], [5.192, 7.603, 6.105], [6.072, 1.006, 11.004], [0.633, 5.371, 10.155], [3.192, 5.741, 9.142], [1.641, 6.282, 9.275], [2.062, 2.992, 5.669], [9.553, 6.292, 6.079], [6.739, 4.906, 8.478], [4.602, 10.347, 6.114], [10.162, 10.208, 6.547], [0.714, 2.523, 7.857], [4.682, 3.587, 5.233], [3.867, 2.398, 7.575], [7.178, 8.527, 15.556], [2.145, 1.321, 12.29], [0.279, 1.008, 5.749], [8.874, 2.272, 9.143], [8.475, 8.619, 9.354], [3.622, 2.554, 5.956], [1.756, 7.706, 10.057], [4.677, 1.075, 11.83], [7.882, 9.049, 11.562], [6.201, 0.14, 6.282], [4.479, 6.776, 8.948], [10.481, 6.095, 14.363], [0.515, 1.617, 10.33], [4.22, 1.172, 8.601], [3.107, 0.976, 9.784], [7.399, 4.626, 5.345], [4.439, 8.884, 5.407], [8.222, 4.952, 7.792], [5.248, 6.187, 5.31], [5.647, 1.2, 9.416], [1.017, 6.368, 7.786], [5.783, 4.693, 5.728], [9.318, 7.638, 8.414], [1.264, 7.053, 14.622], [10.495, 4.795, 11.519], [2.985, 9.465, 11.626], [3.215, 0.548, 11.359], [9.541, 9.71, 14.848], [8.778, 4.847, 6.245], [6.655, 10.081, 11.499], [7.301, 9.563, 6.784], [8.658, 9.953, 6.006], [9.084, 4.023, 11.202], [2.884, 6.819, 12.313], [10.303, 7.266, 7.17], [7.282, 2.044, 11.327], [10.142, 0.188, 8.101], [4.367, 7.405, 7.475], [8.098, 3.035, 10.335], [7.586, 9.566, 8.387], [0.325, 8.695, 6.516], [10.347, 1.604, 8.868], [0.586, 2.57, 6.241], [7.357, 1.268, 16.23], [6.732, 8.081, 6.382], [9.114, 9.569, 10.57], [4.35, 7.793, 10.204], [8.796, 9.508, 21.753], [5.296, 6.785, 21.952], [1.797, 8.259, 23.338], [7.002, 10.352, 19.981], [3.538, 1.863, 23.762], [0.043, 0.423, 22.232], [5.29, 4.256, 21.756], [0.043, 5.672, 22.239], [9.152, 5.37, 17.904], [5.298, 8.258, 23.342], [3.612, 5.519, 20.091], [10.004, 1.749, 12.819], [7.044, 0.421, 22.239], [3.833, 7.108, 16.297], [7.042, 1.861, 23.767], [8.287, 2.691, 18.673], [0.046, 9.554, 23.705], [1.794, 6.784, 21.95], [10.242, 5.866, 12.693], [8.906, 4.328, 19.608], [1.793, 1.535, 21.946], [2.075, 0.383, 17.926], [8.79, 3.008, 23.343], [1.736, 9.507, 19.49], [3.551, 0.239, 20.047], [1.0, 8.532, 17.672], [7.092, 1.155, 18.165], [4.246, 2.063, 16.235], [1.791, 3.007, 23.339], [7.05, 9.554, 23.715], [3.015, 4.136, 14.609], [1.818, 5.86, 18.182], [3.546, 7.115, 23.762], [4.953, 4.445, 12.883], [3.443, 3.016, 19.766], [5.221, 4.182, 19.652], [4.988, 3.503, 14.788], [3.756, 6.682, 18.212], [0.043, 1.86, 23.763], [3.544, 5.672, 22.237], [8.795, 6.785, 21.951], [3.334, 7.531, 14.466], [1.849, 4.263, 19.524], [8.793, 1.538, 21.95], [10.499, 6.899, 18.487], [3.315, 8.253, 19.458], [3.548, 9.557, 23.713], [0.048, 7.112, 23.766], [0.046, 5.614, 20.129], [8.958, 9.37, 19.654], [5.302, 9.505, 21.757], [5.294, 1.534, 21.953], [7.042, 5.139, 20.062], [8.797, 8.258, 23.34], [7.043, 5.67, 22.24], [0.161, 8.214, 20.018], [6.003, 1.951, 14.113], [3.543, 0.421, 22.236], [7.034, 4.303, 23.716], [1.8, 9.506, 21.752], [5.615, 2.449, 18.756], [5.29, 3.009, 23.341], [6.489, 4.821, 15.137], [0.081, 0.228, 20.078], [3.645, 1.73, 18.165], [8.785, 4.257, 21.758], [7.048, 7.111, 23.767], [1.791, 4.256, 21.756], [5.101, 9.393, 19.565], [0.036, 4.303, 23.713], [3.539, 4.306, 23.714], [8.83, 0.048, 18.084], [8.075, 8.466, 13.032], [7.067, 6.527, 17.102], [10.493, 1.715, 18.114], [2.018, 3.143, 17.714], [5.445, 0.097, 15.289], [5.616, 7.753, 18.559], [3.022, 4.745, 12.761], [0.294, 1.834, 15.746], [1.529, 3.551, 15.751], [1.14, 3.69, 11.992], [5.159, 7.433, 13.717], [8.612, 7.82, 18.462], [10.475, 4.627, 15.012], [5.213, 0.047, 17.874], [8.798, 2.268, 14.682], [1.139, 9.922, 15.776], [5.11, 5.179, 17.923], [6.545, 5.967, 13.075], [0.158, 3.19, 19.769]]}, "structure_after_r2SCAN": {"cell_angstrom": [10.5, 10.5, 29.0], "elements": "O Si O O Si O O O Si O O O Si Si O O Si O O Si Si Si O O O O O O O Si Si O O Si O Si Si O Si O O O O O O O Si O O Si O Si O Si O Si O O O Si O O O Si O O Si Si O O O O O O Hf O O Hf O Hf O Hf O O Hf O O O O O O Hf O O Hf Hf O O Hf O Hf O O O O O O Hf Hf Hf O Hf O Hf Hf O Hf O O O O Hf O O O Hf Hf O O Hf O O O Hf O O Hf O O O Hf O O O O Pm Pm O Pm O Mg O Mg O O O O O Pm Pm O Pm O", "tags": "1110100111100111100000000110110111001101000010001111101001101001000010112221222212112121221121211111221121111122211211221122122112221211122212211111111111111111111", "positions_angstrom": [[9.31, 6.921, 14.718], [8.745, 8.489, 14.576], [5.986, 6.195, 9.084], [5.727, 4.44, 7.32], [3.002, 7.968, 11.038], [9.86, 3.636, 5.921], [4.069, 10.345, 7.659], [7.592, 7.836, 10.502], [0.736, 2.026, 11.87], [6.889, 3.922, 9.715], [3.323, 9.717, 14.652], [3.89, 1.062, 5.317], [5.192, 7.603, 6.105], [6.082, 1.013, 11.01], [0.654, 5.312, 10.063], [3.212, 5.733, 9.15], [1.657, 6.271, 9.258], [2.062, 2.992, 5.669], [9.553, 6.292, 6.079], [6.739, 4.906, 8.478], [4.602, 10.347, 6.114], [10.162, 10.208, 6.547], [0.714, 2.523, 7.857], [4.682, 3.587, 5.233], [3.867, 2.398, 7.575], [7.363, 8.401, 15.383], [2.126, 1.304, 12.292], [0.279, 1.008, 5.749], [8.882, 2.289, 9.112], [8.483, 8.627, 9.343], [3.622, 2.554, 5.956], [1.747, 7.708, 10.004], [4.676, 1.046, 11.83], [7.944, 9.101, 11.534], [6.201, 0.14, 6.282], [4.479, 6.776, 8.948], [10.658, 6.098, 14.197], [0.518, 1.574, 10.317], [4.22, 1.172, 8.601], [3.104, 1.001, 9.779], [7.399, 4.626, 5.345], [4.439, 8.884, 5.407], [8.222, 4.952, 7.792], [5.248, 6.187, 5.31], [5.642, 1.191, 9.417], [1.017, 6.368, 7.786], [5.783, 4.693, 5.728], [9.318, 7.638, 8.414], [1.462, 7.0, 14.459], [10.528, 4.767, 11.439], [2.938, 9.481, 11.59], [3.204, 0.56, 11.352], [9.832, 9.602, 14.765], [8.778, 4.847, 6.245], [6.7, 10.108, 11.53], [7.301, 9.563, 6.784], [8.658, 9.953, 6.006], [9.09, 4.045, 11.15], [2.952, 6.858, 12.205], [10.303, 7.266, 7.17], [7.304, 2.036, 11.277], [10.142, 0.188, 8.101], [4.367, 7.405, 7.475], [8.1, 3.046, 10.312], [7.586, 9.566, 8.387], [0.325, 8.695, 6.516], [10.347, 1.604, 8.868], [0.586, 2.57, 6.241], [7.587, 1.328, 15.839], [6.732, 8.081, 6.382], [9.147, 9.602, 10.512], [4.344, 7.879, 10.113], [9.18, 9.718, 21.363], [5.681, 6.996, 21.562], [2.181, 8.47, 22.948], [7.389, 10.514, 19.572], [3.922, 2.074, 23.372], [0.427, 0.633, 21.842], [5.674, 4.466, 21.365], [0.427, 5.882, 21.849], [9.528, 5.536, 17.531], [5.683, 8.469, 22.952], [3.985, 5.695, 19.71], [9.977, 1.776, 12.78], [7.428, 0.632, 21.849], [4.13, 7.173, 15.922], [7.426, 2.071, 23.377], [8.706, 2.879, 18.133], [0.431, 9.765, 23.315], [2.178, 6.995, 21.56], [10.338, 5.908, 12.55], [9.284, 4.481, 19.216], [2.177, 1.746, 21.556], [2.362, 0.561, 17.608], [9.175, 3.218, 22.953], [2.102, 9.65, 19.129], [3.937, 0.418, 19.659], [1.372, 8.697, 17.317], [7.478, 1.302, 17.781], [4.534, 2.2, 15.982], [2.175, 3.217, 22.949], [7.434, 9.765, 23.325], [3.221, 4.1, 14.365], [2.181, 6.013, 17.819], [3.93, 7.325, 23.372], [5.194, 4.797, 12.782], [3.817, 3.197, 19.439], [5.592, 4.331, 19.279], [5.242, 3.706, 14.59], [4.119, 6.833, 17.855], [0.427, 2.07, 23.373], [3.928, 5.882, 21.847], [9.18, 6.996, 21.561], [3.454, 7.805, 14.238], [2.2, 4.443, 19.177], [9.177, 1.748, 21.56], [10.87, 7.07, 18.102], [3.692, 8.433, 19.065], [3.933, 9.768, 23.323], [0.432, 7.323, 23.376], [0.402, 5.795, 19.737], [9.333, 9.538, 19.266], [5.686, 9.716, 21.367], [5.678, 1.744, 21.563], [7.422, 5.308, 19.624], [9.182, 8.469, 22.95], [7.428, 5.881, 21.85], [0.536, 8.377, 19.648], [6.134, 2.174, 13.829], [3.928, 0.632, 21.846], [7.418, 4.514, 23.326], [2.184, 9.717, 21.362], [6.006, 2.577, 18.434], [5.675, 3.22, 22.951], [6.807, 5.001, 15.001], [0.457, 0.397, 19.716], [3.979, 1.857, 17.911], [9.169, 4.468, 21.368], [7.432, 7.322, 23.377], [2.175, 4.466, 21.366], [5.484, 9.535, 19.183], [0.42, 4.514, 23.322], [3.924, 4.517, 23.323], [9.254, 0.236, 17.703], [8.275, 8.49, 12.955], [7.441, 6.587, 16.941], [10.88, 1.873, 17.933], [2.311, 3.259, 17.447], [5.584, 0.356, 15.037], [5.982, 7.865, 18.24], [3.26, 4.917, 12.64], [0.513, 1.945, 15.59], [1.768, 3.602, 15.524], [1.142, 3.656, 11.911], [5.206, 7.891, 13.382], [8.981, 7.982, 18.105], [10.63, 4.596, 14.793], [5.562, 0.175, 17.494], [9.072, 2.594, 14.649], [1.317, 10.194, 15.589], [5.451, 5.308, 17.55], [6.689, 6.368, 13.18], [0.503, 3.37, 19.502]]}, "notes_on_the_results": {"known_limit": "Where our DFT code holds a lanthanide's 4f shell in the core, it uses pslibrary's PAW files with an added f projector. That projector was set by agreement with VASP, so a repeat in VASP isn't wholly independent. "}, "run_times": ["melt and quench of 2 cells with the learned potential PET-MAD, 64 runs (163 atoms): 2,687 to 6,973 s each on 4 vCPUs (AMD EPYC, Intel Xeon).", "r²SCAN relaxation in our DFT code, 128 runs (163 atoms): 160 to 1,145 s each on 16 vCPUs (AMD EPYC, Intel Xeon).", "HSE06 single point in our DFT code, 4 runs (163 atoms): 549 to 961 s each on 16 vCPUs (AMD EPYC, Intel Xeon)."]}